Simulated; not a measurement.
{"formula": "K2AgCl2F2", "space_group": "Cmce", "property": "band gap", "method": {"name": "HSE06, without phonons or spin–orbit coupling", "program": "dft", "known_error": "We have no test on such magnets, and in our tests on 44 magnetic insulators of 3d metals HSE06 missed the measured gap by 0.7 eV on average."}, "notes": ["Whether the gap is direct is judged in the zone of the magnetic cell, which is twice as large as the crystal's primitive cell and folds its bands.", "The remaining notes are on the crystal's structure and ground state.", "r²SCAN can choose the wrong magnetic order, or give one to a crystal that really has none."], "caution": "The crystal's structure or ground state is in some doubt; see the notes after the results.", "structure": {"cell": {"a": 15.089, "b": 6.397, "c": 6.374}, "sites": [["K", "8d", 0.3772, 0, 0], ["Ag", "4a", 0, 0, 0], ["Cl", "8d", 0.1641, 0, 0], ["F", "8f", 0, 0.2126, 0.2539]], "relaxed_in": "r²SCAN", "starting_structure": "a calculated one, made by putting other elements into a structure from the Materials Project or the Crystallography Open Database and relaxing it with the learned potential PET-OMat"}, "values": {"band_gap_eV": 1.95, "gap_type": "indirect, but nearly direct", "least_direct_gap_eV": 1.96, "sizes_of_the_largest_moments_within_atomic_spheres_μB": {"Ag": 0.52, "F": 0.11, "Cl": 0.1}}, "ground_state": {"method": "r²SCAN", "program": "dft", "energy_above_hull_meV_per_atom": 0, "band_gap_eV": 0.58, "magnetic_order": "antiferromagnetic", "kind_of_order_is_decided_in_this_method": false}, "notes_on_the_results": {"notes": ["The remaining notes are on the crystal's structure and ground state.", "The magnetic order is undecided, since the lowest states are too close to rank with confidence.", "The gap depends on the order: in r²SCAN and on the same k-points, another state, with a net moment of 1.0 μB per formula unit, has a gap that is 0.07 eV narrower."]}, "run_times": {"this_property": ["HSE06 single point with band energies (28 atoms, 18 k-points, bands at 12 k-points, spin-polarised): 1.9 min on 32 vCPUs (Intel Xeon)."]}}